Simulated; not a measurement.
{"formula": "MgMnAu4", "space_group": "P4/mmm", "property": "magnetic ground state among collinear orders", "method": {"name": "r²SCAN", "program": "dft", "known_error": "On metals of V to Ni other than oxides and halides in our tests, it told rightly whether a magnet has a net moment or is an antiferromagnet in 82 of 96, made strong magnets' net moments 14% too large on average, and gave moments to 13 of 22 that have no magnetic order. Its competing phases and elements may have used any of our builds. Put on one zero, their energies agreed within 0.13 meV per atom in nine of ten, but about one magnetic run in fifty ended in another state."}, "notes": ["The moments are spins alone, and a site's is that within a sphere whose radius is about 0.4 of its atom's shortest bond.", "A label such as Au1 counts that element's sites, in the structure's order.", "The values with spin–orbit coupling rest on a further run, with no atom moved and the spins started along c. All the others leave it out.", "Plain r²SCAN's moments in the antiferromagnetic metals that we tested were about right where the measured ones are large, but 1 to 2 μB too high where those are about 2 μB or less. Plain r²SCAN also gives moments, small or large, to many metals that have no magnetic order."], "caution": "Some of these results are doubtful; see the notes after them.", "structure": {"cell": {"a": 3.43, "c": 8.759}, "sites": [["Mg", "1a", 0, 0, 0], ["Mn", "1d", 0.5, 0.5, 0.5], ["Au", "2g", 0, 0, 0.3413], ["Au", "2h", 0.5, 0.5, 0.1633]], "relaxed_in": "r²SCAN", "starting_structure": "a calculated one from the Alexandria database"}, "values": {"magnetic_order": "antiferromagnetic", "kind_of_order_is_decided_in_this_method": true, "net_moment_μB_per_formula_unit": 0.0, "site_moments_μB": {"Mn": [4.2, -4.2], "Au1": [0.05, -0.05]}, "with_spin_orbit": {"sizes_of_spin_moments_μB": {"Mn": 4.19}}, "without_it_on_the_same_k_points": {"sizes_of_spin_moments_μB": {"Mn": 4.2}}, "list_of_orders": [{"order": "the ground state's order (spins opposed in none of the Mn–Mn pairs at 3.42 Å, none at 4.84 Å and all at 8.82 Å)", "energy_meV_per_magnetic_atom": -42}, {"order": "parallel spins", "energy_meV_per_magnetic_atom": 0}, {"order": "spins opposed in half of the Mn–Mn pairs at 3.42 Å, half at 4.84 Å and all at 8.82 Å", "energy_meV_per_magnetic_atom": 26}, {"order": "spins opposed in half of the Mn–Mn pairs at 3.42 Å, all at 4.84 Å and none at 8.82 Å", "energy_meV_per_magnetic_atom": 59}, {"order": "spins opposed in all of the Mn–Mn pairs at 3.42 Å, none at 4.84 Å and all at 8.82 Å", "energy_meV_per_magnetic_atom": 75}]}, "ground_state": {"method": "r²SCAN", "program": "dft", "energy_above_hull_meV_per_atom": 9}, "notes_on_the_results": {"notes": ["By their coarse meshes of k-points, the list's energies can be several meV off.", "Spins are parallel out to 7.67 Å, and opposed in all of the Mn–Mn pairs at 8.76 Å and in all at 9.41 Å. The spins form alternating (001) layers, 8.8 Å apart.", "This is the lowest state found from seven collinear starts. The list's distances and energies, per Mn, are from rougher runs with fewer k-points, on the structure relaxed from parallel spins. With the two compared states relaxed and with the full k-points, this state lies 33 meV per Mn below parallel spins. The list leaves out further states, from +64 up."]}}